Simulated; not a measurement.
{"formula": "GdCu2O4", "space_group": "C2/c", "property": "a calculation that gave no result", "of": {"calculation": "magnetocrystalline anisotropy", "settings": {"functional": "r2SCAN", "self-consistent": true}}, "method": {"name": "magnetocrystalline anisotropy, for the crystal as relaxed in r²SCAN", "program": "dft"}, "notes": ["The remaining notes are on the crystal's structure and ground state.", "r²SCAN can choose the wrong magnetic order, or give one to a crystal that really has none."], "caution": "The crystal's structure or ground state is in some doubt; see the notes after the results.", "structure": {"cell": {"a": 7.931, "b": 9.605, "c": 5.661, "beta": 133.77}, "sites": [["Gd", "4e", 0, 0.3754, 0.25], ["Cu", "4a", 0, 0, 0], ["Cu", "4c", 0.25, 0.25, 0], ["O", "8f", 0.1521, 0.1779, 0.1896], ["O", "8f", 0.2145, 0.4245, 0.102]], "relaxed_in": "r²SCAN", "starting_structure": "a calculated one from the Materials Project"}, "ground_state": {"method": "r²SCAN", "program": "dft", "energy_above_hull_meV_per_atom": 0, "magnetic_order": "antiferromagnetic"}, "notes_on_the_results": {"notes": ["The anisotropy is not settled, since the spins' response to spin–orbit coupling comes out unstable. An unstable response may be the method's fault, or the calculated collinear order may be no minimum.", "The remaining notes are on the crystal's structure and ground state.", "Without a U, the gap in r²SCAN of a compound with moments on an open d shell can be several times too narrow."]}, "run_times": {"this_calculation": ["r²SCAN single point with force-theorem magnetic anisotropy, stopped by an error, 3 runs (14 atoms, 5×5×5 k-mesh, spin-polarised): 59 s to 2.0 min each on 16 vCPUs (AMD EPYC), summing to 4.0 min."]}}